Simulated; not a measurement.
{"formula": "Sr2Ag(BO3)2", "space_group": "C2/m", "property": "altermagnetism and spin splitting", "method": {"name": "r²SCAN", "program": "dft", "known_error": "Its classing of a given order agreed with a second analysis for all 137 antiferromagnets in our tests, so it is as sure as the calculated order and structure."}, "notes": ["The remaining notes are on the crystal's structure and ground state.", "r²SCAN can choose the wrong magnetic order, or give one to a crystal that really has none."], "caution": "The crystal's structure or ground state is in some doubt; see the notes after the results.", "values": {"is_altermagnet": false, "largest_spin_moment_within_a_sphere_μB": 0.32}, "structure": {"cell": {"a": 9.93, "b": 5.082, "c": 6.097, "beta": 115.68}, "sites": [["Ag", "2a", 0, 0, 0], ["Sr", "4i", 0.1996, 0, 0.7], ["B", "4i", 0.4793, 0, 0.2474], ["O", "4i", 0.3291, 0, 0.1569], ["O", "8j", 0.0641, 0.27, 0.2985]], "relaxed_in": "r²SCAN", "starting_structure": "a calculated one, made by putting other elements into a structure from the Materials Project or the Crystallography Open Database and relaxing it with the learned potential PET-OMat"}, "ground_state": {"method": "r²SCAN", "program": "dft", "energy_above_hull_meV_per_atom": 13, "magnetic_order": "antiferromagnetic"}, "notes_on_the_results": {"notes": ["In the calculated order, spins are opposed in all of the Ag–Ag pairs at 5.08 Å and in half at 5.58 Å. The real crystal's pattern can be another.", "It isn't an altermagnet, since a translation takes one spin's atoms to the other's, which makes the two spins' bands the same at every k-point. None of the orders that were searched is one.", "The remaining notes are on the crystal's structure and ground state.", "Without a U, the gap in r²SCAN of a compound with moments on an open d shell can be several times too narrow."]}}